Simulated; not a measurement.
{"formula": "Mn3Co", "space_group": "I4/mmm", "property": "electric field gradients and quadrupole couplings", "method": {"name": "r²SCAN", "program": "dft", "known_error": "In our tests on 74 crystals, none a known magnet or with a U, 83 quadrupole couplings lay typically 10% from the measured ones, but small ones can be far off, and in four salts with nearly degenerate d orbitals Fe's Mössbauer splittings were mostly 1.6 to 3 times too large."}, "notes": ["The gradients are for atoms at rest. Vzz is the tensor's principal value of largest size. A coupling is the size of eQVzz/h, for the isotope's tabulated quadrupole moment Q (Stone, IAEA, INDC(NDS)-0833, 2021). A site's number counts its element's sites in the structure's order.", "The gradients are those of the magnetic state, whose order, uneven filling of the orbitals or slight distortion can give a site a gradient or an asymmetry that the structure's symmetry forbids. Where it makes a site's atoms differ, the largest is given. An NQR line leaves out the hyperfine field of that order, which would split it.", "The remaining notes are on the crystal's structure and ground state.", "r²SCAN puts the magnetic metals Cr, Fe and Co too low in energy beside many of their compounds, so one that has been made can seem unstable, most of all where that element is among its competing phases.", "r²SCAN can give a metal moments that are too large, or that the real one lacks, and can choose the wrong order.", "r²SCAN's large moments on Mn made several metals' volumes over 5% too large in our tests."], "caution": "Some of these results are doubtful; see the notes after them.", "values": {"sites": {"Mn1": {"Vzz_1e21_V_per_m2": 2.63, "asymmetry": 0.82, "isotope": "55Mn", "quadrupole_coupling_size_MHz": 21.0, "highest_NQR_line_MHz": 5.71}, "Mn2": {"Vzz_1e21_V_per_m2": 0.25, "asymmetry": 0.0, "isotope": "55Mn", "quadrupole_coupling_size_MHz": 2.0, "highest_NQR_line_MHz": 0.6}, "Mn3": {"Vzz_1e21_V_per_m2": -0.25, "asymmetry": 0.0, "isotope": "55Mn", "quadrupole_coupling_size_MHz": 1.97, "highest_NQR_line_MHz": 0.591}, "Co": {"Vzz_1e21_V_per_m2": -0.85, "asymmetry": 0.0, "Vzz_axis": "along c", "isotope": "59Co", "quadrupole_coupling_size_MHz": 8.64, "highest_NQR_line_MHz": 1.85}}}, "structure": {"cell": {"a": 4.038, "c": 12.724}, "sites": [["Mn", "4c", 0, 0.5, 0], ["Mn", "4d", 0, 0.5, 0.25], ["Mn", "4e", 0, 0, 0.1302], ["Co", "4e", 0, 0, 0.3769]], "relaxed_in": "r²SCAN", "starting_structure": "a calculated one from the Alexandria database"}, "ground_state": {"method": "r²SCAN", "program": "dft", "energy_above_hull_meV_per_atom": 71, "magnetic_order": "ferrimagnetic"}, "notes_on_the_results": {"notes": ["By Löwdin's projections, Co's d orbitals hold 7.87 electrons, and dxy + dx²−y² − (dxz + dyz)/2 − dz² is +0.02, with z along the axis of Vzz. These counts move charge from anions to cations, so they compare only between sites with like neighbours, and to about 0.03 electron. A positive imbalance makes Vzz more positive, but uneven p orbitals, which aren't counted, often outweigh it.", "At Mn1, Mn2 and Mn3, a coarser mesh of k-points may change the gradient by up to a quarter, or by 0.04 × 10²¹ V/m² where it is small.", "Where the asymmetry is near 1, Vzz's sign and axis say little.", "The remaining notes are on the crystal's structure and ground state.", "The crystal's relaxation moved far from the starting structure.", "Another structure of this formula, one from the Materials Project in space group Cmcm, lies 7 meV per atom below the crystal."]}, "run_times": {"this_property": ["r²SCAN single point with electric field gradients, 2 runs (8 atoms, spin-polarised): 33 s (1,944 k-points) and 62 s (4,000 k-points) on 16 vCPUs (AMD EPYC).", "r²SCAN single point (8 atoms, 864 k-points, spin-polarised): 67 s on 4 vCPUs (AMD EPYC).", "Together these used 30 vCPU-minutes."]}}